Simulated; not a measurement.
{"formula": "ScCu12", "space_group": "I4/mmm", "property": "plasma frequency and Fermi velocity", "method": {"name": "r²SCAN", "program": "The DFT code and BoltzTraP2 26.3.1", "known_error": "In our tests on 28 metals, its plasma frequencies missed the measured ones by 13% in the median and were mostly too high, most of all in the magnets Fe and FeSn, at 1.7 and 2.6 times the measured."}, "notes": ["BoltzTraP2 interpolated the bands from 2055 irreducible k-points. The sums over the Fermi surface are at 300 K, without spin–orbit coupling. The plasma frequency is Drude's, unscreened. All electrons are taken to have one mean free path λ, which isn't calculated. Correlations that make electrons heavier are left out."], "values": {"plasma_frequency_eV": 5.36, "rms_fermi_velocity_1e5_m_per_s": 5.9, "resistivity_times_mean_free_path_1e-16_ohm_m2": 11.0, "lowest_plasma_frequency_eV": 4.49, "highest_plasma_frequency_eV": 5.75, "resistivity_times_mean_free_path_along_best_axis_1e-16_ohm_m2": 9.95, "resistivity_times_mean_free_path_along_worst_axis_1e-16_ohm_m2": 14.2}, "structure": {"cell": {"a": 8.29, "c": 4.74}, "sites": [["Sc", "2a", 0, 0, 0], ["Cu", "8f", 0.25, 0.25, 0.25], ["Cu", "8i", 0.3535, 0, 0], ["Cu", "8j", 0.2832, 0.5, 0]], "relaxed_in": "r²SCAN", "starting_structure": "a calculated one from the Alexandria database"}, "ground_state": {"method": "r²SCAN", "program": "dft", "energy_above_hull_meV_per_atom": 37, "magnetic_order": "none"}, "notes_on_the_results": {"notes": ["The plasma frequency is 5.75 eV in the ab plane and 4.49 along c, with a root mean square of 5.36. On their own k-mesh, these sums have 0.40 states per eV and atom at the Fermi level.", "The resistivity times λ is 9.95 × 10⁻¹⁶ Ω m² in the ab plane and 14.2 along c, with a harmonic mean of 11.0."]}, "run_times": {"this_property": ["r²SCAN single point with band energies (13 atoms, 320 k-points, bands at 60 k-points): 21 s on 4 vCPUs (AMD EPYC).", "r²SCAN single point with band energies, 12 runs (13 atoms, 320 k-points): from 13 s (bands at 134 k-points) to 29 s (bands at 424 k-points) on 16 vCPUs (AMD EPYC), summing to 4.0 min.", "BoltzTraP2, band interpolation and Boltzmann transport, 5 runs (13 atoms, 7 bands): from 7 s (60 irreducible k-points) to 34 s (2,055 irreducible k-points) on 4 vCPUs (Intel Xeon), summing to 70 s.", "Together these used 70 vCPU-minutes."]}}